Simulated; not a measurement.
{"formula": "Sr4OF6", "space_group": "P4_2/nmc", "property": "Seebeck coefficient against doping and temperature", "of": {"carriers": "holes"}, "method": {"name": "Boltzmann equation at a constant relaxation time, on r²SCAN's bands with spin–orbit coupling", "program": "The DFT code and BoltzTraP2 26.3.1", "known_error": "In our only tests with gaps over 1 eV in r²SCAN, on three oxides and TiCoSb, whose gaps reach 2.2 eV, it fell short of all 14 measured coefficients, typically by a third. Our checks add no k-points between the lines that a note describes, so a value can occasionally be off by several times what they show, above all where many bands cross near an edge, as in a supercell."}, "notes": ["Each mass is that of one parabolic band with as many holes and the same conductivity or Seebeck coefficient.", "The values without an axis are for grains of all orientations side by side.", "While one sign of carrier conducts, the coefficient depends on how the relaxation time changes with energy, and not on its length. The second set of values has scattering in proportion to the density of states, which in doped crystals missed measurements by more, nearly always falling short, and sometimes had the wrong sign.", "Doping only moves the Fermi level in the static crystal's bands, which is crude at 10²¹ per cm³. Phonon drag and polarons are left out, and whether the crystal can be so doped or so heated isn't calculated.", "The remaining notes are on the crystal's structure and ground state.", "The gap of a halide in r²SCAN is typically 25 to 35% too narrow, by our tests."], "caution": "Some of these results are doubtful; see the notes after them.", "values": {"net_doping_per_cm3": [1e+18, 1e+19, 1e+20, 1e+21], "seebeck_coefficient_microvolt_per_K": {"300 K": [868, 669, 471, 270], "600 K": [885, 686, 488, 287], "900 K": [889, 691, 492, 291]}, "seebeck_coefficient_with_scattering_by_density_of_states_microvolt_per_K": {"300 K": [890, 692, 494, 296], "600 K": [906, 708, 509, 309], "900 K": [904, 706, 507, 306]}, "seebeck_coefficient_by_axis_microvolt_per_K": {"a": {"300 K": [866, 668, 469, 269], "600 K": [881, 683, 484, 283], "900 K": [886, 687, 488, 288]}, "c": {"300 K": [880, 682, 483, 285], "600 K": [909, 711, 512, 312], "900 K": [909, 711, 512, 312]}}, "conductivity_over_relaxation_time_1e18_per_ohm_m_s": {"300 K": [0.00035, 0.0035, 0.035, 0.34], "600 K": [0.0002, 0.002, 0.02, 0.19], "900 K": [0.00014, 0.0014, 0.014, 0.13]}, "conductivity_over_relaxation_time_by_axis_1e18_per_ohm_m_s": {"a": {"300 K": [0.00047, 0.0047, 0.047, 0.45], "600 K": [0.00026, 0.0026, 0.026, 0.25], "900 K": [0.00017, 0.0017, 0.017, 0.17]}, "c": {"300 K": [0.00012, 0.0012, 0.012, 0.12], "600 K": [8e-05, 0.0008, 0.008, 0.079], "900 K": [6.2e-05, 0.00062, 0.0062, 0.061]}}, "fermi_level_below_the_valence_band_top_eV": {"300 K": [-0.23, -0.17, -0.11, -0.05], "600 K": [-0.49, -0.37, -0.25, -0.13], "900 K": [-0.75, -0.57, -0.39, -0.21]}, "conductivity_mass_in_electron_masses": {"300 K": [80, 80, 80, 83], "600 K": [140, 140, 140, 150], "900 K": [210, 210, 210, 210]}, "seebeck_mass_in_electron_masses": {"300 K": [18, 18, 18, 17], "600 K": [10, 10, 10, 9.9], "900 K": [7.1, 7.1, 7.1, 6.8]}, "highest_power_factor_over_relaxation_time_1e10_W_per_m_K2_s": {"300 K": 2.5, "600 K": 1.6, "900 K": 1.1}, "doping_at_that_power_factor_per_cm3": {"300 K": 1e+21, "600 K": 1e+21, "900 K": 1e+21}, "seebeck_coefficient_at_that_power_factor_microvolt_per_K": {"300 K": 270, "600 K": 287, "900 K": 291}, "gap_of_these_bands_eV": 4.37}, "structure": {"origin_choice": 2, "cell": {"a": 8.14, "c": 5.828}, "sites": [["Sr", "8g", 0.25, 0.0051, 0.046], ["O", "2a", 0.75, 0.25, 0.75], ["F", "4d", 0.25, 0.25, 0.2927], ["F", "8f", 0.5306, 0.4694, 0.25]], "relaxed_in": "r²SCAN", "starting_structure": "a calculated one from the Open Quantum Materials Database"}, "ground_state": {"method": "r²SCAN", "program": "dft", "energy_above_hull_meV_per_atom": 36, "magnetic_order": "none"}, "notes_on_the_results": {"notes": ["The holes are so heavy that they may hop rather than move in bands, which the calculation assumes.", "The bands have a gap of 4.37 eV, against a gap of 4.37 eV without spin–orbit coupling.", "Within 0.3 eV of their top, the valence bands have maxima at Γ (one valley, shared by 2 bands), at Γ (one valley, shared by 2 bands, 0.03 eV lower), at Γ (one valley, 0.05 eV lower) and at M (one valley, 0.10 eV lower). Valleys with a barrier of under 15 meV between them count as one. Where two bands cross, the interpolation can make the crossing look like a valley.", "The sums count the calculated bands' states within 1.2 eV of the band edges, with BoltzTraP2's limit on the Fermi function's argument (fd._FD_XMAX) set to 60. For the second set, our script finds the mean squared velocity at each energy in bins of 0.005 meV, on up to eight randomly shifted k-meshes.", "BoltzTraP2 interpolated the bands from 202 k-points that symmetry leaves distinct, and misses further points near the edges by about 1 meV. The crystal's lattice planes lie up to 8.1 Å apart, so each k-point near a band edge was put on a line of 20 across the zone, at right angles to those planes. As a check, the sums were repeated with lines of half as many, with other random shifts. That changes the given tables of Seebeck coefficients and conductivities by 4% or less, with a coefficient's size taken as at least 86 μV/K and at most 500.", "The highest power factor is sought among the dopings of 10¹⁷ to 10²¹ per cm³ that give the coefficient the carriers' own sign, and leave the Fermi level within 0.5 eV of the gap. At 300, 600 and 900 K it is still rising at one of those limits."]}, "run_times": {"this_property": ["r²SCAN+SOC single point with band energies, 2 runs (22 atoms, 24 k-points): 16 s (bands at 24 k-points) and 22 s (bands at 37 k-points) on 16 vCPUs.", "r²SCAN+SOC single point with band energies (22 atoms, 24 k-points, bands at 167 k-points): 76 s on 16 vCPUs (Intel Xeon).", "BoltzTraP2, band interpolation and Boltzmann transport, 2 runs (22 atoms, 8 bands): 12 s (97 irreducible k-points) and 14 s (202 irreducible k-points) on 4 vCPUs (AMD EPYC).", "BoltzTraP2, band interpolation and search for valleys (22 atoms, 8 bands, 41 irreducible k-points): 2 s on 4 vCPUs (AMD EPYC).", "Together these used 32 vCPU-minutes."]}}